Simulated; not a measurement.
{"formula": "Zr3SiO8", "space_group": "I-42m", "property": "surface energy and band edges", "of": {"face": "(1 0 1)", "terminations": ["O, with Zr at 0.16 Å and O at 0.61 Å beneath it as cut", "O, with Zr at 0.12 Å and O at 0.25 Å beneath it as cut"]}, "method": {"name": "r²SCAN on a slab, with HSE06 for the band edges that are marked so", "program": "dft", "known_error": "In our tests on ten faces, ionisation energies were on average 0.4 eV off in HSE06 and 0.8 in r²SCAN, and up to 1.1 and 1.7 too low (MgO), and seven faces' affinities 0.3 and 0.4 eV off on average, and up to 0.9 and 1.2; the surface energy is untested."}, "notes": ["The band edges are the crystal's own, and leave out the face's states in the gap, which either side may hold.", "The cut breaks 24.4 Zr–O (2.03 to 2.49 Å) bonds per nm², for the two new faces together.", "The slab's two sides differ, so its energy and stress are their means, and any pair of numbers is in the order of the terminations.", "The slab is bare and stoichiometric. A learned potential (PET-OMat) chose its cut and starting positions, from which r²SCAN relaxed it, with its middle held. A reconstruction may have been missed.", "The remaining notes are on the crystal's structure and ground state.", "The gap in r²SCAN is typically 20 to 30% too narrow, by our tests."], "values": {"mean_surface_energy_J_per_m2": 1.63, "ionisation_energy_eV": [6.47, 6.75], "electron_affinity_eV": [1.93, 2.22], "ionisation_energy_hse06_eV": [7.17, 7.49], "electron_affinity_hse06_eV": [1.52, 1.84], "filled_surface_states_above_valence_top_eV": 0.13, "empty_surface_states_below_conduction_bottom_eV": 0.32, "mean_tensile_surface_stress_averaged_over_directions_N_per_m": 2.8, "outer_atoms_move_out_from_slab_middle_A": [{"O": 0.04}, {"O": 0.28}]}, "structure": {"cell": {"a": 4.966, "c": 10.455}, "sites": [["Zr", "2a", 0, 0, 0], ["Zr", "4d", 0, 0.5, 0.25], ["Si", "2b", 0, 0, 0.5], ["O", "8i", 0.1893, 0.1893, 0.1613], ["O", "8i", 0.201, 0.201, 0.4161]], "relaxed_in": "r²SCAN", "starting_structure": "a calculated one from the Open Quantum Materials Database", "slab": {"atoms": 60, "thickness_A": 22.4, "surface_cell": {"a": 4.97, "b": 6.3, "gamma": 113.2}}}, "ground_state": {"method": "r²SCAN", "program": "dft", "energy_above_hull_meV_per_atom": 47, "magnetic_order": "none"}, "run_times": {"this_property": ["The learned potential PET-OMat, first guess at the structure, which DFT may not use (12 atoms): 13 s on 4 vCPUs (Intel Xeon).", "The learned potential PET-OMat, screening and relaxations of candidate slabs, 3 runs (at most 128 atoms): from 2.6 min (1 face) to 8.6 min (12 faces) on 16 vCPUs (AMD EPYC), summing to 15 min.", "r²SCAN single point, 9 runs: from 5 s (12 atoms, 5×5×5 k-mesh) to 29 s (36 atoms, 25 k-points, cell with vacuum) on 4 vCPUs, summing to 2.6 min.", "r²SCAN single point, 6 runs (cell with vacuum): from 18 s (48 atoms, 12 k-points) to 36 s (60 atoms, 20 k-points) on 16 vCPUs (AMD EPYC), summing to 2.9 min.", "r²SCAN relaxation in a fixed cell, 6 runs (cell with vacuum): from 10 s (24 atoms, 16 k-points, 4 steps) to 50 s (72 atoms, 9 k-points, 7 steps) on 16 vCPUs, summing to 2.8 min.", "r²SCAN single point with band energies, 3 runs (cell with vacuum): from 20 s (36 atoms, 25 k-points, bands at 24 k-points) to 63 s (60 atoms, 20 k-points, bands at 29 k-points) on 16 vCPUs (AMD EPYC), summing to 2.2 min.", "r²SCAN single point with band energies (12 atoms, 75 k-points, bands at 1 k-point): 6 s on 4 vCPUs (AMD EPYC).", "HSE06 single point with band energies (12 atoms, 75 k-points, bands at 4 k-points): 21 s on 16 vCPUs (AMD EPYC).", "HSE06 single point, 3 runs (cell with vacuum): from 65 s (24 atoms, 9 k-points) to 5.8 min (48 atoms, 4 k-points) on 16 vCPUs (AMD EPYC), summing to 9.8 min.", "Together these used 8.9 vCPU-hours.", "These runs were for 3 cuts of its faces together."]}}